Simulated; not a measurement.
{"fragment": "Co(CO)3(NO)", "formula": "CoC3NO4", "covered_by": "I*, 5 in the cell, or 4.3 a nm²", "face": "CoSi(100)", "about": "Part of a network of reactions for the thermal atomic layer deposition of CoSi on itself. The slab was cut from the crystal at rev-vdW-DF2's lattice (a = 4.419 Å), and is 7.5 Å thick, with its lowest 50% of atoms held and Co and Si outermost. In rev-vdW-DF2 it had the lowest surface energy, by only 1 to 3%, of 29 endings of 6 low-index faces that aren't polar, each in its smallest cell, at chemical potentials midway between those of the film's equilibria with its two neighbouring solids. In rev-vdW-DF2's tests of this slab with Cl, CO and an adatom, a finer k-mesh than the energies' moved an energy of adsorption by up to 0.008 eV (0.5%), a wider cell (where the site was the same) by 0.005 eV (0.3%), and more held layers by 0.01 eV (0.7%), where the percentages are of those energies' mean size. The clean slab has no moment in rev-vdW-DF2, but r²SCAN+rVV10 has a magnetic state that is 20 meV an atom lower, which isn't used.", "method": "Plane-wave PAW DFT in our DFT code. rev-vdW-DF2 made the structures and vibrations, from starts that learned potentials proposed, and r²SCAN+rVV10, optB88-vdW and RPBE are single points on those structures. optB88-vdW is close kin to rev-vdW-DF2, so their agreement shows little. RPBE has no dispersion, so it binds large fragments too weakly, to the slab and to each other. A star marks what is adsorbed. Energies are electronic, with no zero-point energy unless they say so. PET-MAD ran with D3 dispersion. The slab is Co48Si48, with its lowest 48 atoms held, in a cell of 1.17 nm² by 27.5 Å, with a dipole correction. Its k-mesh is 2×2 shifted for structures and 3×3 for energies, which are extrapolated from a Gaussian smearing of 0.2 eV. Each energy had a search for lower electronic states. rev-vdW-DF2's also tested for a magnet, and the other methods have spin only where it found one. In a bond or a structure the slab's atoms are marked (s) and the layer's (l), and z is from the slab's highest atom under the layer alone. Atoms count as bonded within 1.22 times the sum of their covalent radii plus 0.1 Å, and hollows of different stacking aren't told apart. Wavenumbers are with the slab held still, so by the reduced mass the stretch of a bond to one of its atoms is too low, by up to about half where that atom is much the lighter. The layer is held still too, so the stretch of a heavy atom's bond to one of its light atoms can be several times too low. The layer's copies are spectators, and whatever the equation names is added to them. Every structure has that same count, which stay whole on the slab but are arranged anew, and its energy is taken against the layer alone, as its own search arranged it, which needn't be the lowest way. What is added can squeeze the spectators into the rest of a small cell, which can cost more than on a wide face at this coverage. Only a metal atom that is added, bare or in a complex, may bond to spectators, and not if one of its ligands is their like. Any other bond to one counts as another species, and so as another step. Whether such a layer would form, or last at a process's temperature, isn't tested here.", "the_layer_alone_in_rev-vdW-DF2": {"copies_by_their_bonds": {"I to 1 Co and 1 Si": 5}}, "known_errors": ["Against 9 binding energies of H, O and small molecules on Ru, Rh and Ir, derived from measurements, the mean absolute error was 0.33 eV (29% of the mean size) in rev-vdW-DF2, 0.49 (43%) in r²SCAN+rVV10, 0.33 (29%) in optB88-vdW and 0.29 (25%) in RPBE. In rev-vdW-DF2, all of them were too strong. RPBE's error is mostly that of NH₃ and two alkanes, which it binds too weakly or not at all. In rev-vdW-DF2, 7 differences between them of over 0.2 eV (0.61 on average) were 25% off, and 100% had the right sign. So rev-vdW-DF2 missed our pass mark (0.2 eV and 25%, with differences under 50% off and 85% right in sign). Trends between faces are barely tested. No measured case had a halogen, a precursor or a large ligand, or was on Mo or a compound.", "In all 26 whole reactions that were checked against tabulated enthalpies (of metal halides, carbonyls and RuO₄), all four methods put the way from the gaseous precursor to the film too far uphill, by a mean 1.6 to 1.9 eV a molecule (47% to 57% of the mean size). Their spread doesn't show this error, and how it's shared among the steps is unknown.", "That check is of clean faces. Among spectators only two values were checked, water's binding among O on Ru and CO's barrier to burning among O on Rh (with 0.44 of a layer, against the measured 0.5), and the mean absolute error was 0.18 eV (20% of the mean size) in rev-vdW-DF2, 0.33 (37%) in r²SCAN+rVV10, 0.18 (21%) in optB88-vdW and 0.27 (30%) in RPBE. These are too few for a pass.", "A lower arrangement may exist. A fragment that is no step's reactant has seldom had such a start.", "Of 161 random states and tops on covered faces, a search twice as long from another seed found one lower by over 0.1 eV for 29 (18%), by 1.12 eV at most, and only a higher one for 25. It found one for 1 of the 2 that had none.", "In 14 random cases with no spin in the narrower cells, VASP's r²SCAN+rVV10 gave the saddles' heights over their two ends within 0.008 eV of this program's on average (1.0% of their mean size), and 0.04 eV at worst."], "search": "The learned potential PET-MAD relaxed 56 starts, and then 32 changes to the lowest. The starts brought the free molecule down onto the layer or into a hole in it, or took its poses from the clean face, so a lower form may lie behind a barrier. One more had DFT's state on the clean face, held while the spectators settled. Another learned potential relaxed the lowest again. DFT relaxed 8 of the proposed structures.", "reaction": "Co(CO)3(NO)(g) → Co(CO)3(NO)*", "its_energy_eV": {"covered": {"rev-vdW-DF2": -1.73, "r²SCAN+rVV10": -2.29, "optB88-vdW": -1.83, "RPBE": 0.82, "range": "3.11 eV, 187% of their mean size (0.56 eV without RPBE)", "signs": "differ, but only by RPBE's"}, "clean": {"rev-vdW-DF2": -1.92, "r²SCAN+rVV10": -2.33, "optB88-vdW": -1.93, "RPBE": -0.34}}, "rise_from_the_clean_face_eV": {"rev-vdW-DF2": 0.19, "r²SCAN+rVV10": 0.04, "optB88-vdW": 0.1, "RPBE": 1.16, "range": "1.12 eV, 301% of their mean size (0.15 eV without RPBE)", "signs": "agree"}, "in_rev-vdW-DF2": {"bonded": "Co to 2 Co and 1 Si; C to 1 Co; N to 1 Co and 1 Si; O to 1 Co and 1 Si", "bonded_on_the_clean_face": "Co to 1 Co and 1 Si; C to 1 Co; N to 1 Co; O to 1 Si", "bonds_to_the_slab_Å": {"Co1–Si(s)": [2.38], "Co1–Co(s)": [2.54, 2.7], "C2–Co(s)": [1.8], "N8–Si(s)": [1.82], "N8–Co(s)": [1.85], "O9–Si(s)": [1.74], "O9–Co(s)": [2.03]}, "own_bonds_Å": {"Co1–C2": 2.23, "C2–O3": 1.17, "Co1–C4": 1.76, "C4–O5": 1.15, "Co1–C6": 1.77, "C6–O7": 1.15, "Co1–N8": 1.94, "N8–O9": 1.56}, "bader_charge_e": -1.95, "bader_charges_e": {"Co1": 0.57, "C2": 0.79, "O3": -1.11, "C4": 0.92, "O5": -1.09, "C6": 1.0, "O7": -1.09, "N8": -0.94, "O9": -0.99}, "work_function_eV": {"the_layer_alone": 5.22, "with_it": 5.21}, "wavenumbers_cm-1": "58 68 78 95 109 124 149 169 170 318 332 366 377 416 417 439 464 481 514 525 538 572 593 728 1871 2000 2037", "to_the_nearest_spectators_Å": ["O9–I(l) 3.05", "O3–I(l) 3.42", "O5–I(l) 3.45"], "structure_Å": "Co1 0.00 0.00 1.57; C2 -1.57 1.58 1.70; O3 -1.66 2.20 2.68; C4 -1.15 -0.98 2.47; O5 -1.85 -1.57 3.17; C6 0.94 0.21 3.05; O7 1.52 0.28 4.04; N8 1.40 0.89 0.56; O9 2.70 0.03 0.66; Co(s) 0.42 0.35 -0.92; Si(s) -1.12 -1.24 -0.12; Co(s) -1.94 1.07 0.01; Si(s) 2.34 2.44 0.41; Si(s) 2.58 -0.76 -0.88; Co(s) 4.33 1.05 0.01; I(l) 5.20 0.17 2.40; I(l) -4.88 3.30 2.33; I(l) -4.81 -3.11 2.30"}, "doubts": ["Some of these results are doubtful; see the notes after them."], "notes_on_the_results": {"doubts": ["Co(CO)3(NO)*, with the layer, moves an atom of the slab by about 0.76 Å, so it doesn't simply lie on the face as that was cut.", "In rev-vdW-DF2 2 of 8 starts of Co(CO)3(NO)* didn't stay as they were. The lowest of those became Co(CO)2(NO)* + CO*, 0.09 eV above the given state, which may be short-lived.", "Co(CO)3(NO)* on the clean face has a pose 0.45 eV lower in rev-vdW-DF2 that counts as broken, though its Co–C distance is only 2.57 Å, so its energy depends on where a bond is taken to end.", "In rev-vdW-DF2 4 of 5 starts of Co(CO)3(NO)* on the clean face didn't stay as they were. The lowest of those became CoN(CO)2* + CO* + O*, 3.19 eV below the given state, which may be short-lived.", "On PET-MAD 12 of 112 starts of Co(CO)3(NO)* on the clean face broke up, so it may split as it lands. Its state is only the lowest that stayed whole."]}, "run_times": ["a search for a fragment's layers with the learned potential PET-MAD (108 atoms): 1,968 s on 16 vCPUs (AMD EPYC).", "anneals by molecular dynamics, and relaxations with a learned potential, and not DFT (101 atoms): 104 s on one shared H100.", "relaxations with a learned potential, and not DFT, 2 runs (101 to 110 atoms): 1 to 2 s each on one shared H100.", "rev-vdW-DF2 relaxation of a slab in our DFT code, 13 runs (101 to 110 atoms): 81 to 779 s each on 16 vCPUs (AMD EPYC, Intel Xeon).", "rev-vdW-DF2 single point on a slab in our DFT code, with a search for lower electronic states, 7 runs (101 to 110 atoms): 26 to 896 s each on 16 vCPUs (AMD EPYC, Intel Xeon).", "a search for a fragment's poses with the learned potential PET-MAD (105 atoms): 2,188 s on 16 vCPUs (AMD EPYC).", "a search for a fragment's poses among spectators with the learned potential PET-MAD (110 atoms): 1,193 s on 16 vCPUs (Intel Xeon).", "a search for spectators' places around a held fragment with the learned potential PET-MAD (110 atoms): 129 s on 16 vCPUs (AMD EPYC).", "r²SCAN+rVV10 single point on a slab in our DFT code, with a search for lower electronic states, 4 runs (101 to 110 atoms): 250 to 576 s each on 16 vCPUs (Intel Xeon).", "optB88-vdW single point on a slab in our DFT code, with a search for lower electronic states, 4 runs (101 to 110 atoms): 52 to 198 s each on 16 vCPUs (AMD EPYC, Intel Xeon).", "RPBE single point on a slab in our DFT code, with a search for lower electronic states, 4 runs (101 to 110 atoms): 43 to 90 s each on 16 vCPUs (AMD EPYC, Intel Xeon).", "rev-vdW-DF2 force constants of an adsorbate by finite differences in our DFT code, 2 runs (110 atoms): 588 to 2,106 s each on 16 vCPUs (AMD EPYC, Intel Xeon).", "rev-vdW-DF2 relaxation with a molecule's height held in our DFT code, with the learned potential PET-MAD choosing the steps, 2 runs (110 atoms): 386 to 768 s each on 16 vCPUs (Intel Xeon)."]}